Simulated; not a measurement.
{"formula": "Rb2TbSbTe4", "space_group": "P2/m", "property": "band gap", "method": {"name": "HSE06, without phonons or spin–orbit coupling", "program": "our DFT code", "known_error": "In our tests on six semiconductors with 4f electrons in the core, HSE06's gap was narrower than the measured one, mostly an edge of absorption, by 0.35 eV on average and by up to 0.6."}, "notes": ["Spin–orbit coupling, which is left out, may narrow this gap.", "In our tests on 257 tellurides, it took 0.2 eV off the gap in the median, and up to 0.6.", "Real 4f levels can lie within the gap, and absorb light below it.", "The gap with spin–orbit coupling isn't calculated, since our PAW files with 4f electrons in the core are only scalar-relativistic.", "Coordinates of k are in the reciprocal axes of the conventional cell.", "The remaining notes are on the crystal's structure and ground state.", "Tb is calculated as trivalent, with its 4f electrons held in the core, so their moment and levels are left out. Its PAW file is pslibrary's, regenerated with an added f projector that was set by agreement with VASP."], "values": {"band_gap_eV": 1.74, "gap_type": "indirect", "valence_top_at": "zone-boundary point k = (0, 0.5, 0.5)", "conduction_bottom_at": "zone-boundary point k = (0.5, 0, 0)", "least_direct_gap_eV": 1.8, "least_direct_gap_at": "zone-boundary point k = (0.5, 0, 0)", "band_gap_with_spin_orbit_eV": null}, "structure": {"cell": {"a": 7.835, "b": 4.482, "c": 8.802, "beta": 106.93}, "sites": [["Rb", "1a", 0, 0, 0], ["Rb", "1e", 0.5, 0.5, 0], ["Tb", "1f", 0, 0.5, 0.5], ["Sb", "1g", 0.5, 0, 0.5], ["Te", "2m", 0.2349, 0, 0.7007], ["Te", "2n", 0.2671, 0.5, 0.3001]], "relaxed_in": "r²SCAN+rVV10", "starting_structure": "a calculated one from the Alexandria database"}, "ground_state": {"method": "r²SCAN+rVV10", "program": "our DFT code", "energy_above_hull_meV_per_atom": 3, "band_gap_eV": 1.49, "magnetic_order_without_4f_moments": "none"}, "run_times": {"this_property": ["Our DFT code, HSE06 single point with band energies (8 atoms, 50 k-points, bands at 8 k-points): 3.4 min on 16 vCPUs (Intel Xeon)."]}}